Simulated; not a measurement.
{"formula": "SrO2", "space_group": "Pnma", "property": "self-trapping of a carrier as a small polaron", "of": {"carrier": "electron"}, "method": {"name": "r²SCAN supercell at one k-point, searched from several distortions in PBEsol, with the carrier's self-interaction avoided by taking its energy from an orbital of the distorted, neutral cell and its forces from a run with a twentieth of it, and corrected for the cell's size", "program": "VASP 6.6.1, with our DFT code for the permittivities, and pydefect 0.10.1 for the correction", "known_error": "In 34 cases in oxides and halides, of which only three were free holes, it agreed with measurement on whether a carrier traps itself."}, "notes": ["The remaining notes are on the crystal's structure and ground state.", "The crystal's structure is within 0.1 Å of space group Immm.", "The gap in r²SCAN is typically 20 to 30% too narrow, by our tests."], "caution": "Some of these results are doubtful; see the notes after them.", "structure": {"cell": {"a": 8.462, "b": 4.896, "c": 4.402}, "sites": [["Sr", "4c", 0.125, 0.25, 0.2427], ["O", "4c", 0.3705, 0.25, 0.574], ["O", "4c", 0.3798, 0.25, 0.9135]], "relaxed_in": "r²SCAN", "starting_structure": "a calculated one from the Materials Project"}, "values": {"trapping_energy_eV": null}, "ground_state": {"method": "r²SCAN", "program": "our DFT code", "energy_above_hull_meV_per_atom": 23, "magnetic_order": "none"}, "notes_on_the_results": {"notes": ["The supercell has 48 atoms, and its images lie 9.8 Å apart. In that cell, at one mean-value k-point, away from Γ, VASP relaxed two starting distortions with PBEsol, and then with r²SCAN the two lowest that stayed localised. In r²SCAN, at that k-point, the undistorted cell's lowest empty orbital is 81% on O and 19% on Sr, counting only what lies within spheres about the atoms, which would miss much of it if it is s-like. The electron's level is the energy of the lowest empty orbital of the distorted, neutral cell.", "Self-trapping energy: not settled, since from one starting structure its level reached the other band edge, which a semilocal gap puts too near, and the method can't follow it there.", "In the lowest localised structure that was reached in r²SCAN, by a relaxation that didn't finish, the electron gains 1.86 eV over a free one at the conduction-band bottom, and its level lies 3.15 eV below that edge. That energy includes anything that the crystal would gain by the same distortion without the electron. These numbers, and the structure below, are only for information and may be wrong.", "The carrier is shared by two O that were already bonded, and hold 46% of its orbital each. Their bond lengthens from 1.50 to 1.83 Å. The first O's 4 bonds to Sr, of 2.56 to 2.59 Å, shorten by between 0.00 and 0.12 Å.", "These energies already include pydefect's correction for the cell's small size, mostly for the ions' polarisation beyond it. It lowers the electron's energy by 0.41 eV and deepens its level by 0.85 eV, but those parts depend on the supercell. The correction uses a high-frequency permittivity of 2.8 to 3.2 by axis, and a static permittivity of 7.8 to 10.2 by axis.", "The remaining notes are on the crystal's structure and ground state.", "The crystal's relaxation moved far from the starting structure.", "The crystal lies 23 meV per atom above another structure of this formula, one from OQMD in space group C2/c.", "Another structure of this formula, a measured one (COD 1010114) in space group I4/mmm, lies 13 meV per atom below the crystal."]}, "run_times": {"this_property": ["Our DFT code, r²SCAN single point, 2 runs (12 atoms): 8 s (48 k-points) and 10 s (216 k-points) on 4 vCPUs (AMD EPYC).", "Our DFT code, r²SCAN DFPT Γ-point phonons, permittivity and Born charges with their ground state (12 atoms, 72 k-points, further k-points of its own for the field's response): 20 s on 16 vCPUs (AMD EPYC).", "pydefect, finite-size charge corrections, 4 runs: 2 to 3 s each on 4 vCPUs (AMD EPYC), summing to 10 s."]}}